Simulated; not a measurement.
{"formula": "LaAgOS", "space_group": "P4/nmm", "property": "point defect", "of": {"defect": "F on S's site"}, "method": {"name": "r²SCAN supercell at one k-point, searched from several starting structures in PBEsol, corrected for its size, and set against HSE06's band edges", "program": "VASP 6.6.1, with our DFT code for the band edges and the permittivity, and pydefect 0.10.1 for the correction"}, "notes": ["Charges from +1 to −1 were calculated, in a supercell of 64 atoms whose images lie 11.5 Å apart. There, at one mean-value k-point, away from Γ, VASP relaxed twelve defect structures with PBEsol, and then, with r²SCAN, the best at each charge that the defect held. A relaxation stops, often at its first step in the second functional, once it is predicted to gain under 4 meV more in the first or 8 meV in the second, and that gain is counted. One that runs out of steps may have up to 50 meV left. The size correction (after Kumagai and Oba) uses a static permittivity of 16 to 32 by axis.", "Only the nearest neighbours are listed, so longer bonds may be left out.", "The remaining notes are on the crystal's structure and ground state.", "r²SCAN puts Cu's and Ag's filled d levels too high, so such a compound's gap is typically 0.6 to 1.1 eV too narrow, and can close."], "caution": "Some of these results are doubtful; see the notes after them.", "structure": {"origin_choice": 2, "cell": {"a": 4.069, "c": 9.1}, "sites": [["Ag", "2a", 0.75, 0.25, 0], ["La", "2c", 0.25, 0.25, 0.3646], ["O", "2b", 0.75, 0.25, 0.5], ["S", "2c", 0.25, 0.25, 0.8081]], "relaxed_in": "r²SCAN", "starting_structure": "a measured one from the Crystallography Open Database"}, "values": {"stable_charges": null, "transition_levels": null, "formation_energy_with_fermi_level_at_valence_band_top_eV": null, "formation_energy_with_fermi_level_in_mid_gap_eV": null}, "ground_state": {"method": "r²SCAN", "program": "our DFT code", "energy_above_hull_meV_per_atom": 0, "magnetic_order": "none"}, "notes_on_the_results": {"notes": ["The band edges are HSE06's, by our DFT code, 2.4 eV apart. Aligned by the mean electrostatic potential, HSE06's valence-band top lies 0.46 eV below r²SCAN's, and its conduction-band bottom 0.14 eV above r²SCAN's, whose gap is 1.77 eV with the supercell's settings. Unless it is said below, a deep level stays put while those edges move, so its depth changes by that edge's shift.", "The defect's levels aren't settled, since the perfect crystal itself gains by the distortion that the defect sets off.", "What follows is what came out all the same, and none of it is settled. Started from the distortion around one of the defect's states, the perfect supercell falls by 0.19 eV in PBEsol, and each state's energy may hold a gain of that kind. As the Fermi level rises through the gap, the defect's charge goes from +1 to −1. (+1/−1) lies 1.47 eV above the valence-band top and 0.90 eV below the conduction-band bottom. It takes more than one electron at once, but there the charge 0 lies 0.07 eV higher, so near that a negative U isn't shown.", "At a charge of +1, it has 1 Ag at 2.34 Å, 2 La at 2.67 Å and 1 O at 2.84 Å, where S had 4 Ag at 2.68 Å and 4 La at 3.28 Å (of which 3 Ag are now 3.40 to 3.44 Å away and 2 La are now 3.66 Å away), and lies 0.8 Å off the site. At a charge of −1, it has 4 La at 2.50 to 3.48 Å and 3 O at 2.63 to 2.95 Å, where S had 4 Ag at 2.68 Å and 4 La at 3.28 Å (of which 4 Ag are now 3.06 to 3.49 Å away), and lies 1.1 Å off the site.", "Formation energy, not settled: 1.64 eV with the Fermi level in mid-gap (0.46 eV at the valence-band top and 1.02 eV at the conduction-band bottom), under the conditions of growth that favour the defect most, with chemical potentials, counted from the elements at 0 K, of −4.08 eV for F and −0.51 eV for S, in equilibrium with elemental Ag and solid LaOF from the Materials Project.", "At a charge of −1 the defect can capture a hole from the valence-band top, which frees 1.40 eV. Its luminescence isn't settled, since its levels aren't, so these numbers are only for information. The atoms then move, by 14.3 amu^½ Å in mass-weighted distance, and give 0.68 eV to phonons, so the emission peaks at 0.72 eV. Of that relaxation, 0.20 eV is the correction for the cell's size, mostly for the ions' polarisation beyond it. The motion and its forces are only those within the cell. By the forces that set off that motion, the phonons' mean energy is 18 meV, and so the Huang–Rhys factor is 38. That makes the band 0.26 eV wide at half its height in the cold, and 0.45 eV at 300 K. The two states' parabolas cross 0.19 eV up, which is the classical barrier to capture without light. Any error in HSE06's gap passes into these energies. This capture is at the level (0/−1), 1.40 eV above the valence-band top and 0.97 eV below the conduction-band bottom. That isn't among the levels above, since the state at a charge of 0 misses being stable by 0.07 eV where it comes nearest. In that state, with one unpaired electron and 62% of the atoms' spin on four Ag and two S, it has 1 Ag at 2.46 Å, 2 La at 2.54 Å and 1 O at 2.72 Å, where S had 4 Ag at 2.68 Å and 4 La at 3.28 Å (of which 3 Ag are now 3.40 to 3.51 Å away and 2 La are now 3.68 Å away), and lies 1.0 Å off the site, and one Ag atom has moved 0.8 Å off its site."], "on_the_method": {"known_error": "Twenty donors' levels were 0.15 eV from measured ones on average, but the seven deeper than 0.1 eV were 0.4 off and the worst 1.4; formation energies were 0.5 eV off for Schottky and Frenkel pairs, nearly all in halides, and a like calculation of neutral oxygen vacancies was 0.8 eV off."}}, "run_times": {"this_property": ["Our DFT code, r²SCAN single point (8 atoms, 64 k-points): 6 s on 4 vCPUs (AMD EPYC).", "Our DFT code, HSE06 single point (8 atoms, 64 k-points): 19 s on 16 vCPUs (AMD EPYC).", "Our DFT code, r²SCAN single point with band energies (8 atoms, 128 k-points, bands at 4 k-points): 9 s on 4 vCPUs (AMD EPYC).", "Our DFT code, r²SCAN DFPT Γ-point phonons, permittivity and Born charges with their ground state (8 atoms, 100 k-points, further k-points of its own for the field's response): 22 s on 16 vCPUs (AMD EPYC).", "pydefect, finite-size charge corrections, 11 runs: 2 to 3 s each on 4 vCPUs, summing to 23 s.", "Its runs, timed or not, include those on the perfect crystal, and any on an element, but not those behind its hull of competing phases."]}}